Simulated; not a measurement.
{"formula": "CaCuP4O12", "space_group": "C2/c", "property": "surface energy and band edges", "of": {"face": "(1 1 -2)", "terminations": ["half a plane of O, with O (out of CuO2) at 0.19 Å, half a plane of O at 0.52 Å and O at 0.73 Å beneath it as cut", "half a plane of O, with CuO (out of CuO2) at 0.23 Å, half a plane of O at 0.52 Å and O at 0.73 Å beneath it as cut"]}, "method": {"name": "r²SCAN on a slab", "program": "dft"}, "notes": ["The cut isn't flat, but goes round some atoms.", "The cut breaks 4.6 Cu–O (1.97 to 2.22 Å) and 3.7 Ca–O (2.24 to 2.37 Å) bonds per nm², for the two new faces together.", "The slab's two sides differ, so its energy and stress are their means, and any pair of numbers is in the order of the terminations.", "The slab is bare and stoichiometric. A learned potential (PET-OMat) chose its cut.", "The remaining notes are on the crystal's structure and ground state.", "r²SCAN can choose the wrong magnetic order, or give one to a crystal that really has none."], "caution": "Some of these results are doubtful; see the notes after them.", "values": {"mean_surface_energy_J_per_m2": null, "ionisation_energy_eV": null, "electron_affinity_eV": null}, "structure": {"cell": {"a": 12.23, "b": 8.672, "c": 9.71, "beta": 117.7}, "sites": [["Ca", "4e", 0, 0.5538, 0.25], ["Cu", "4c", 0.25, 0.25, 0], ["P", "8f", 0.0063, 0.2182, 0.4704], ["P", "8f", 0.1917, -0.0027, 0.6909], ["O", "8f", 0.0436, 0.3594, 0.4194], ["O", "8f", 0.0488, 0.2327, 0.9206], ["O", "8f", 0.0872, 0.1201, 0.1791], ["O", "8f", 0.1235, 0.1056, 0.5427], ["O", "8f", 0.2146, 0.4074, 0.8391], ["O", "8f", 0.2417, 0.0825, 0.8388]], "relaxed_in": "r²SCAN", "starting_structure": "a calculated one from the Materials Project", "slab": {"atoms": 180, "thickness_A": 21.1, "surface_cell": {"a": 7.5, "b": 14.45, "gamma": 84.9}}}, "ground_state": {"method": "r²SCAN", "program": "dft", "energy_above_hull_meV_per_atom": 12, "magnetic_order": "antiferromagnetic"}, "notes_on_the_results": {"notes": ["As cut, the slab has an electric field inside, from a polar cut or from charge that passes between its sides, and it wasn't relaxed. Another termination of this face needn't have one. Such a field tilts a slab's levels, and makes its energy depend on its thickness. So its figures are unreliable, and none is given as a value.", "The remaining notes are on the crystal's structure and ground state.", "Without a U, the gap in r²SCAN of a compound with moments on an open d shell can be several times too narrow."], "on_the_method": {"known_error": "None applies, since it gives no value."}}, "run_times": {"this_property": ["The learned potential PET-OMat, first guess at the structure, which DFT may not use (36 atoms): 14 s on 4 vCPUs (AMD EPYC).", "The learned potential PET-OMat, screening and relaxations of candidate slabs, 5 runs: from 2.9 min (at most 96 atoms, 1 face) to 19 min (at most 200 atoms, 10 faces) on 16 vCPUs (AMD EPYC), summing to 35 min.", "r²SCAN single point, 24 runs (spin-polarised): from 16 s (36 atoms, 36 k-points) to 19 min (108 atoms, 48 k-points, cell with vacuum) on 16 vCPUs (AMD EPYC), summing to 89 min.", "r²SCAN single point (180 atoms, 32 k-points, spin-polarised, cell with vacuum): 37 min on 32 vCPUs (Intel Xeon).", "r²SCAN relaxation in a fixed cell, 4 runs (spin-polarised, cell with vacuum): from 2.4 min (72 atoms, 9 k-points, 13 steps) to 3.4 min (108 atoms, 9 k-points, 8 steps) on 16 vCPUs (AMD EPYC), summing to 12 min.", "r²SCAN single point with band energies, 3 runs (spin-polarised): from 14 s (36 atoms, 18 k-points, bands at 1 k-point) to 5.3 min (108 atoms, 16 k-points, bands at 20 k-points, cell with vacuum) on 16 vCPUs (AMD EPYC), summing to 9.3 min.", "HSE06 single point with band energies (36 atoms, 18 k-points, bands at 4 k-points, spin-polarised): 93 s on 16 vCPUs (AMD EPYC).", "HSE06 single point, 2 runs (72 atoms, spin-polarised, cell with vacuum): 6.3 min (9 k-points) and 7.2 min (6 k-points) on 16 vCPUs (AMD EPYC).", "Together these used 62 vCPU-hours.", "These runs were for 6 cuts of its faces together."]}}